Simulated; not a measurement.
{"formula": "SrGaSbO5", "space_group": "C2/c", "property": "Bader charges", "method": {"name": "r²SCAN, with Bader's analysis of the density", "program": "our DFT code", "known_error": "In our tests on over 100 crystals, our DFT code's and VASP's mean charges of an element differed by 0.01 e in the median, and by about 0.3 e at most, in perchlorates, where our DFT code's match a calculation with all the electrons."}, "notes": ["A Bader charge is not an oxidation state: in a salt it's usually smaller, and in an alloy it also counts how the atoms share the space.", "Our own script averages the atoms' charges, and gives any maximum of the density on a bond between two like atoms of a non-metal or metalloid to those atoms.", "The values leave out spin–orbit coupling.", "The remaining notes are on the crystal's structure and ground state.", "The gap in r²SCAN is typically 20 to 30% too narrow, by our tests."], "values": {"mean_charges_e": {"Sr": 1.66, "Ga": 1.94, "Sb": 3.13, "O": -1.35}, "mean_basin_volumes_Å3": {"Sr": 16.6, "Ga": 8.9, "Sb": 8.8, "O": 14.6}}, "structure": {"cell": {"a": 6.868, "b": 9.275, "c": 7.376, "beta": 113.97}, "sites": [["Sr", "4e", 0, 0.3346, 0.25], ["Ga", "4e", 0, 0.6893, 0.25], ["Sb", "4a", 0, 0, 0], ["O", "4e", 0, 0.0699, 0.25], ["O", "8f", 0.0993, 0.1987, 0.5994], ["O", "8f", 0.1979, 0.4389, 0.9188]], "relaxed_in": "r²SCAN", "starting_structure": "a calculated one from the Alexandria database"}, "ground_state": {"method": "r²SCAN", "program": "our DFT code", "energy_above_hull_meV_per_atom": 0, "magnetic_order": "none"}, "run_times": {"this_property": ["Our DFT code, r²SCAN single point with Bader charges (16 atoms, 175 k-points): 11 s on 16 vCPUs (AMD EPYC)."]}}